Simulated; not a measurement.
{"material": "amorphous Sb₂₃Ag₂₀S₅₀Se₇", "nominal_atomic_percent": {"Ag": 20.0, "S": 50.0, "Sb": 23.0, "Se": 7.0}, "how_its_cells_were_made": "The learned potential PET-MAD-S 1.6 cooled 6 melts of about 100 atoms (starting temperature 1300 to 1500 K) at 15 to 16 K/ps, under 1 GPa and with its pressure corrected to DFT's, to 45% of their starting temperature, and then to 300 K in a few ps. VASP, in r²SCAN+rVV10 without spin, then relaxed each glass's atoms and volume at 0 K. The melts were cooled under a load, which was chosen to bring six trial glasses near their measured densities. So fast a quench leaves more disorder than a real glass has, and the composition may really crystallise or unmix.", "cell": "Number 1 of 6. One cell's values scatter about the glass's.", "atoms_in_the_cell": {"Ag": 20, "S": 49, "Sb": 22, "Se": 7}, "structure": {"method": "A learned potential's quench, last relaxed in r²SCAN+rVV10 by our DFT code.", "cubic_cell_side_angstrom": 13.33, "positions_angstrom": {"Ag": [[7.57, 2.45, 9.64], [11.85, 7.91, 8.13], [12.67, 3.2, 12.26], [0.31, 12.55, 10.93], [9.53, 12.91, 4.64], [4.89, 10.07, 0.85], [9.46, 8.77, 1.23], [5.34, 0.91, 12.05], [11.94, 2.37, 1.63], [9.1, 2.84, 2.26], [2.99, 6.9, 0.26], [11.91, 5.29, 6.43], [4.88, 0.17, 5.69], [10.87, 9.03, 4.03], [10.62, 6.15, 1.19], [3.46, 7.81, 7.59], [2.71, 9.49, 10.07], [11.3, 4.57, 3.53], [0.8, 7.18, 6.19], [4.91, 3.14, 2.33]], "S": [[4.88, 6.35, 8.96], [1.11, 2.6, 2.25], [6.82, 4.78, 11.86], [0.47, 7.6, 2.78], [6.16, 11.96, 13.27], [5.04, 2.57, 10.07], [5.27, 8.03, 12.37], [12.48, 3.17, 5.22], [2.6, 9.29, 1.31], [2.54, 9.93, 4.87], [4.36, 2.47, 4.62], [0.93, 5.92, 1.72], [9.91, 7.75, 12.41], [1.3, 10.21, 0.04], [12.38, 7.06, 4.25], [1.27, 3.67, 10.74], [1.75, 0.16, 4.87], [8.21, 1.75, 4.28], [1.27, 9.06, 7.82], [7.17, 11.13, 11.67], [0.27, 0.22, 8.54], [8.52, 11.6, 6.48], [7.29, 3.48, 7.12], [5.05, 9.85, 8.98], [11.51, 0.32, 3.27], [1.68, 10.68, 6.57], [10.33, 1.08, 7.31], [7.35, 13.25, 7.04], [9.67, 13.13, 0.04], [2.19, 3.01, 7.41], [4.86, 5.67, 1.54], [6.35, 8.65, 2.49], [8.99, 5.49, 2.94], [6.17, 6.16, 5.11], [13.24, 10.76, 3.36], [3.89, 12.93, 7.94], [8.97, 9.71, 9.42], [3.41, 3.33, 0.18], [10.26, 3.5, 0.12], [7.41, 13.14, 9.06], [1.93, 7.36, 11.28], [9.66, 6.45, 6.68], [11.31, 9.74, 6.54], [12.84, 5.63, 0.22], [2.89, 1.48, 12.77], [11.41, 1.16, 10.86], [12.15, 6.44, 10.09], [4.37, 9.24, 5.59], [13.21, 0.14, 0.22]], "Sb": [[10.51, 11.25, 8.22], [2.49, 1.28, 9.21], [8.1, 5.43, 8.42], [4.4, 4.55, 11.32], [12.85, 12.42, 5.13], [6.31, 8.02, 10.12], [11.79, 11.84, 1.59], [6.84, 6.51, 0.27], [8.43, 7.2, 4.57], [4.54, 7.3, 3.64], [4.27, 4.19, 6.44], [1.94, 0.4, 1.53], [1.15, 5.73, 9.52], [9.44, 2.96, 5.95], [12.01, 2.24, 8.69], [12.88, 7.97, 12.01], [6.77, 10.3, 4.32], [9.92, 10.16, 11.65], [9.22, 1.8, 11.98], [7.67, 13.18, 1.68], [5.24, 12.17, 9.96], [1.56, 2.64, 4.76]], "Se": [[6.75, 2.06, 0.76], [9.8, 4.07, 9.71], [5.39, 12.22, 3.44], [9.19, 10.62, 2.87], [12.34, 10.21, 10.43], [2.47, 5.48, 5.02], [2.54, 11.39, 11.91]]}}, "density": {"method": "The volume that VASP's r²SCAN+rVV10 gave after the learned potential's quench.", "known_error": "It was about 4% under the measured density in 32 chalcogenide glasses and films.", "g_per_cm3": 4.88}, "thermal_conductivity": {"method": "Calculated by the harmonic theory of Allen and Feldman, in r²SCAN+rVV10 without spin, by our plane-wave PAW DFT code. That relaxed the cell's atoms again at its volume, to 0.003 eV/Å, and found its force constants by perturbation theory, at 420 eV and Γ. They were interpolated to 4×4×4 wavevectors. The long-ranged forces of the Born charges are left out in this cell, where the filled and empty levels at that k-point, which may be a defect's, lie within 0.5 eV, and the levels there are smeared by 0.05 eV. A mode's diffusivity sums its couplings to the others by the heat flux, and we gave that sum's delta function a Gaussian's standard deviation of 0.43 meV, which is four spacings of the lower half of the modes. The modes have Bose–Einstein statistics, and the structure is frozen at every temperature. Anharmonicity, the long free paths of sound waves, any electrons' heat and a film's interfaces are left out.", "known_error": "It usually reads low, and it failed its check on changes. For about 35 chalcogenide glasses and films at room temperature, it gave a median of about 0.75 of the measured value, and 0.6 to 1.15 for eight in ten. Most bulk selenides read about 0.7, as did Ge₂Sb₂Te₅, the best-measured film, while one laboratory's films and two Te-rich glasses mostly read high. It followed the changes among bulk Ge–Ga–Se glasses, but among like tellurides it did worse than assuming none. Other temperatures are unchecked, and many such glasses soften or crystallise below 600 K.", "at_300_k_w_per_m_k": 0.208, "along_x_y_and_z_at_300_k_w_per_m_k": [0.208, 0.203, 0.215], "by_temperature_w_per_m_k": {"100 K": 0.178, "150 K": 0.194, "200 K": 0.202, "250 K": 0.206, "300 K": 0.208, "400 K": 0.211, "500 K": 0.212, "600 K": 0.213}}, "run_times": ["r²SCAN+rVV10 relaxation, perturbation theory and Allen–Feldman sums in our DFT code (98 atoms): 758 s on 16 vCPUs (AMD EPYC)."]}